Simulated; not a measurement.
{"formula": "LiY2TaO6", "space_group": "R3", "property": "orbital make-up of the electronic states", "method": {"name": "r²SCAN, with Löwdin's projections of the states", "program": "our DFT code", "known_error": "In our tests on 61 crystals, our DFT code and VASP agreed within 0.05 eV on a centre and 1 point on a share nine times in ten, but another choice of orbitals often changes a share by 10 to 60% of itself, and typically moves a centre by 0.1 eV, or by 0.3 for an early metal's d and 0.7 for a metal's p."}, "notes": ["Our DFT code projects the states on free atoms' orbitals, made orthogonal by Löwdin's method, and our own script averages over energy, so counts and shares are approximate.", "A shell's centre is the mean energy of the middle 80% of its filled states, over all its element's atoms, and its marks are the means around their 10% and 90% points. Its count includes its share of the bonds, so a formally empty shell has one too.", "What a shell has below the lowest energy that is counted, as in the 2s bands of N, O and F, is left out, so its count can be short.", "Energies are from the valence-band top, and states are counted down to −12 eV. A shell may have gaps between its marks, so its centre is a mean and needn't be a level. Weight in a distant band can pull a mark far out, and the centre too.", "The shares of the highest filled and the lowest empty state are means over any states that are degenerate with them. Those within 0.3 eV can differ, since a flatter band nearby can outweigh that state.", "The rest of the states lies in shells that aren't named, such as most elements' outer s, or in no orbital, as between the atoms. Most metals' empty p shells aren't projected on, so their neighbours' counts and shares take in part of that weight.", "The d shell of Y is wide enough to take in part of the neighbours' states, so its weight in the filled states can be too high.", "These states are calculated without spin–orbit coupling, which would split Ta 5d.", "The remaining notes are on the crystal's structure and ground state.", "In a wide-gap oxide of Ti, V, Nb, Ta, Mo or W, the gap in r²SCAN is typically 0 to 15% below the measured edge of absorption, by our tests."], "values": {"filled_shells": {"Y 4d": {"electrons_per_atom": 1.2, "centre_eV": -2.29, "lower_mark_eV": -3.6, "upper_mark_eV": -0.7}, "Ta 5d": {"electrons_per_atom": 2.3, "centre_eV": -3.19, "lower_mark_eV": -3.7, "upper_mark_eV": -2.2}, "O 2p": {"electrons_per_atom": 5.0, "centre_eV": -1.63, "lower_mark_eV": -3.4, "upper_mark_eV": -0.2}}, "shares_within_0.3_eV_of_the_valence_band_top_percent": {"O 2p": 95, "Y 4d": 2, "the rest": 3}, "shares_within_0.3_eV_of_the_conduction_band_bottom_percent": {"Ta 5d": 55, "Y 4d": 22, "O 2p": 17, "the rest": 5}, "shares_of_the_highest_filled_state_percent": {"O 2p": 96, "Y 4d": 1, "the rest": 3}, "shares_of_the_lowest_empty_state_percent": {"Ta 5d": 50, "Y 4d": 20, "O 2p": 16, "the rest": 14}}, "structure": {"cell": {"a": 5.524, "c": 14.63}, "sites": [["Li", "3a", 0, 0, 0], ["Y", "3a", 0, 0, 0.2384], ["Y", "3a", 0, 0, 0.7388], ["Ta", "3a", 0, 0, 0.5287], ["O", "9b", 0.0202, 0.7296, 0.622], ["O", "9b", 0.0474, 0.3405, 0.1325]], "relaxed_in": "r²SCAN", "starting_structure": "a calculated one from the Alexandria database"}, "ground_state": {"method": "r²SCAN", "program": "our DFT code", "energy_above_hull_meV_per_atom": 66, "magnetic_order": "none"}, "run_times": {"this_property": ["Our DFT code, r²SCAN single point with density of states (10 atoms, 6×6×6 k-mesh, 12×12×12 k-mesh for the density of states): 30 s on 16 vCPUs (Intel Xeon)."]}}